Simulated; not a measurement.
{"formula": "NbRhIrIn", "space_group": "I-4m2", "property": "Bader charges", "method": {"name": "r²SCAN, with Bader's analysis of the density", "program": "our DFT code", "known_error": "In our tests on over 100 crystals, our DFT code's and VASP's mean charges of an element differed by 0.01 e in the median, and by about 0.3 e at most, in perchlorates, where our DFT code's match a calculation with all the electrons."}, "notes": ["A Bader charge is not an oxidation state: in a salt it's usually smaller, and in an alloy it also counts how the atoms share the space.", "Our own script averages the atoms' charges, and gives any maximum of the density on a bond between two like atoms of a non-metal or metalloid to those atoms.", "Electrons between the atoms, as in an electride, count as an atom's unless the density has a maximum there.", "The values leave out spin–orbit coupling."], "values": {"mean_charges_e": {"Nb": 1.41, "Rh": -0.71, "Ir": -1.22, "In": 0.53}, "mean_basin_volumes_Å3": {"Nb": 12.9, "Rh": 17.1, "Ir": 20.1, "In": 14.5}}, "structure": {"cell": {"a": 4.15, "c": 7.499}, "sites": [["Nb", "2a", 0, 0, 0], ["Rh", "2c", 0, 0.5, 0.25], ["Ir", "2d", 0, 0.5, 0.75], ["In", "2b", 0, 0, 0.5]], "relaxed_in": "r²SCAN", "starting_structure": "a calculated one from the Alexandria database"}, "ground_state": {"method": "r²SCAN", "program": "our DFT code", "energy_above_hull_meV_per_atom": 66, "magnetic_order": "none"}, "run_times": {"this_property": ["Our DFT code, r²SCAN single point with Bader charges (4 atoms, 3,456 k-points): 58 s on 4 vCPUs (Intel Xeon)."]}}